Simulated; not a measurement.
{"formula": "C15H14O5", "space_group": "P-1", "property": "orbital make-up of the electronic states", "method": {"name": "r²SCAN+rVV10, with Löwdin's projections of the states", "program": "our DFT code", "known_error": "In our tests on 61 crystals, our DFT code and VASP agreed within 0.05 eV on a centre and 1 point on a share nine times in ten, but another choice of orbitals often changes a share by 10 to 60% of itself, and typically moves a centre by 0.1 eV, or by 0.3 for an early metal's d and 0.7 for a metal's p."}, "notes": ["Our DFT code projects the states on free atoms' orbitals, made orthogonal by Löwdin's method, and our own script averages over energy, so counts and shares are approximate.", "A shell's centre is the mean energy of the middle 80% of its filled states, over all its element's atoms, and its marks are the means around their 10% and 90% points. Its count includes its share of the bonds, so a formally empty shell has one too.", "What a shell has below the lowest energy that is counted, as in the 2s bands of N, O and F, is left out, so its count can be short.", "Energies are from the valence-band top, and states are counted down to −12 eV. A shell may have gaps between its marks, so its centre is a mean and needn't be a level. Weight in a distant band can pull a mark far out, and the centre too.", "The shares of the highest filled and the lowest empty state are means over any states that are degenerate with them. Those within 0.3 eV can differ, since a flatter band nearby can outweigh that state.", "The rest of the states lies in shells that aren't named, such as most elements' outer s, or in no orbital, as between the atoms.", "The remaining notes are on the crystal's structure and ground state.", "In a crystal of molecules, the gap in r²SCAN+rVV10 was typically 35 to 45% narrower than by G₀W₀ in our tests."], "values": {"filled_shells": {"C 2p": {"electrons_per_atom": 2.7, "centre_eV": -5.43, "lower_mark_eV": -9.6, "upper_mark_eV": -1.4}, "H 1s": {"electrons_per_atom": 0.6, "centre_eV": -6.01, "lower_mark_eV": -9.9, "upper_mark_eV": -3.3}, "O 2p": {"electrons_per_atom": 4.3, "centre_eV": -4.89, "lower_mark_eV": -8.9, "upper_mark_eV": -1.7}}, "shares_within_0.3_eV_of_the_valence_band_top_percent": {"C 2p": 62, "O 2p": 33, "H 1s": 4, "the rest": 2}, "shares_within_0.3_eV_of_the_conduction_band_bottom_percent": {"C 2p": 77, "O 2p": 18, "the rest": 5}, "shares_of_the_highest_filled_state_percent": {"C 2p": 61, "O 2p": 34, "H 1s": 3, "the rest": 2}, "shares_of_the_lowest_empty_state_percent": {"C 2p": 76, "O 2p": 18, "H 1s": 1, "the rest": 6}}, "structure": {"cell": {"a": 7.677, "b": 8.379, "c": 10.94, "alpha": 76.87, "beta": 81.42, "gamma": 64.16}, "sites": [["C", "2i", 0.0761, 0.1691, 0.091], ["C", "2i", 0.0815, 0.843, 0.2225], ["C", "2i", 0.0943, 0.0177, 0.8172], ["C", "2i", 0.0984, 0.8517, 0.8859], ["C", "2i", 0.2504, 0.0312, 0.1308], ["C", "2i", 0.2512, 0.8676, 0.1965], ["C", "2i", 0.2563, 0.1984, 0.716], ["C", "2i", 0.2515, 0.3318, 0.7719], ["C", "2i", 0.2604, 0.2179, 0.5857], ["C", "2i", 0.2522, 0.4899, 0.6958], ["C", "2i", 0.2584, 0.376, 0.5101], ["C", "2i", 0.2488, 0.8045, 0.5367], ["C", "2i", 0.2572, 0.2788, 0.323], ["C", "2i", 0.2556, 0.5133, 0.5662], ["C", "2i", 0.2765, 0.7007, 0.935], ["H", "2i", 0.0699, 0.2984, 0.0408], ["H", "2i", 0.0865, 0.7153, 0.275], ["H", "2i", 0.113, 0.8624, 0.5928], ["H", "2i", 0.1322, 0.2483, 0.3585], ["H", "2i", 0.2498, 0.3135, 0.8731], ["H", "2i", 0.2491, 0.595, 0.739], ["H", "2i", 0.2627, 0.1106, 0.5455], ["H", "2i", 0.2443, 0.3383, 0.2239], ["H", "2i", 0.2572, 0.9052, 0.456], ["H", "2i", 0.3834, 0.0506, 0.1117], ["H", "2i", 0.385, 0.7569, 0.2295], ["H", "2i", 0.371, 0.7601, 0.5954], ["H", "2i", 0.3915, 0.1554, 0.3352], ["H", "2i", 0.3803, 0.4572, 0.0268], ["O", "2i", 0.2604, 0.4113, 0.3832], ["O", "2i", 0.2561, 0.6614, 0.4847], ["O", "2i", 0.2636, 0.0372, 0.7904], ["O", "2i", 0.2514, 0.5561, 0.9959], ["O", "2i", 0.4369, 0.7055, 0.9206]], "relaxed_in": "r²SCAN+rVV10", "starting_structure": "a measured one from the Crystallography Open Database"}, "ground_state": {"method": "r²SCAN+rVV10", "program": "our DFT code", "energy_above_hull_meV_per_atom": 236, "magnetic_order": "none"}, "notes_on_the_results": {"notes": ["The remaining notes are on the crystal's structure and ground state.", "Its volume ends 8% smaller than in the measured structure from which it began. The calculation leaves out thermal and zero-point expansion."]}, "run_times": {"this_property": ["Our DFT code, r²SCAN+rVV10 single point with density of states (68 atoms, 48 k-points, 384-point k-mesh for the density of states): 6.6 min on 16 vCPUs (Intel Xeon)."]}}